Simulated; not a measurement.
{"material": "Pbcn FeAl₃Si₂(110) on Fd-3m ScNi₂(111)", "family": "joints between two conductors", "design": {"substrate": "ScNi2", "film": "FeAl3Si2", "fit": 1}, "method": "One abrupt interface between two stoichiometric slabs in vacuum, at 0 K, with the film strained to the substrate. Indices are on the axes of each space group's standard setting. Each crystal was relaxed beforehand in r²SCAN+rVV10 in VASP. The learned potential PET-MAD ranked its faces and endings, and with D3 chose the arrangement, and but for magnetic metals and some other magnets set the film's thinning and inner displacements and each slab's far face, which DFT holds as they are. r²SCAN+rVV10 in our DFT code (PAW, 480 eV, dipole correction) relaxed up to 6 Å on each side of the interface, and the same atoms of each slab alone, for up to three pairs of endings. The values are those of the pair with the highest work of separation less the cost of its two cuts, which is the potential's less what the bare slabs gain in DFT.", "check_against_measurements": {"summary": "The works were compared with published values for 30 pairs. The 6 pairs of solid elements, whose values rest on estimated surface energies, were 0.27 J/m² off (root mean square), but the 24 of a metal on a carbide, nitride or boride, mostly measured as liquid drops and then raised by 28% (the median by which the solid metals' calculated surface energies exceed their liquids' measured surface tensions), were 1.3 J/m² too high on average, and their differences hardly beat predicting none (1.15 against 1.26 J/m²). The work functions of 41 faces, nearly all of elements, were 0.31 eV off, and 0.11 eV too low on average. Works between other compounds, and the distance, are unchecked. About a fifth of the library was added after this comparison: most of its magnets, ordered alloys and semimetals, every crystal of over 24 atoms, and those with Pr, Nd or a noble gas.", "properties": {"work of separation": {"bar": "missed, with an error in a change of 1.18 J/m², against a bar of 0.45 and 1.44 for predicting no change", "least_change_taken_as_resolved": "1.45 J/m²"}, "contact potential": {"bar": "missed, with an error in a change of 0.41 eV, against a bar of 0.30 and 0.82 for predicting no change", "least_change_taken_as_resolved": "0.45 eV"}}}, "warnings": ["Nothing tests how far the two crystals would react in time, or whether this interface could be grown. Other faces, endings or oxygen contents can give very different values."], "substrate": {"formula": "ScNi2", "space_group": "Fd-3m", "lattice_lengths_A": [6.838, 6.838, 6.838], "face": "(111)", "cells_in_the_ending": 1, "outer_planes_before_relaxing": "Ni₃, Sc at 1.5 Å, Ni at 2.0 Å, Sc at 2.5 Å", "on_the_relaxed_bare_face": "each element's outermost atom lies at a depth of 0.0 Å for Ni and 1.1 Å for Sc", "bare_work_function_eV": 4.77}, "film": {"formula": "FeAl3Si2", "space_group": "Pbcn", "lattice_lengths_A": [6.012, 6.014, 9.382], "face": "(110)", "cells_in_the_ending": 1, "outer_planes_before_relaxing": "Al₄Si₄, Al₂Si₂ at 1.3 Å, Fe₄Al₄ at 2.2 Å, Al₂Si₂ at 3.0 Å", "on_the_relaxed_bare_face": "each element's outermost atom lies at a depth of 0.0 Å for Si, 0.0 Å for Al and 2.3 Å for Fe", "note": "The lattice lengths are the unstrained crystal's, and the bare levels the strained film's.", "bare_work_function_eV": 4.7}, "fit": "1 cell of FeAl₃Si₂(110) on 4 of ScNi₂(111), with [1-10] along [1-21], in 81.0 Å² and 144 atoms; the film is strained by +3.1% and −1.5% in the plane and −0.2% along its normal", "values": {"work_of_separation_J_per_m2": 4.06, "shortest_distance_across_A": 2.21, "contact_potential_eV": -0.07}, "standard_errors": {}, "definitions": {"work_of_separation_J_per_m2": "The energy to part the interface into two relaxed slabs, with the film still strained.", "shortest_distance_across_A": "The shortest distance between an atom of the substrate and one of the film.", "contact_potential_eV": "The film's work function less the substrate's, on the bare faces that join."}, "search": ["the learned potential PET-MAD, with D3's dispersion, relaxed 96 placings of 6 pairs of endings, and has a work of separation of 4.34 J/m² for this one", "ScNi₂ ends, before relaxing and in one cell of its face, in Ni₃, Sc at 1.5 Å, Ni at 2.0 Å, Sc at 2.5 Å", "FeAl₃Si₂ ends, before relaxing and in one cell of its face, in Al₄Si₄, Al₂Si₂ at 1.3 Å, Fe₄Al₄ at 2.2 Å, Al₂Si₂ at 3.0 Å"], "other_endings": ["in the same DFT with FeAl₃Si₂ ending in Al₂Si₂, Fe₄Al₄ at 1.0 Å, Al₂Si₂ at 1.8 Å, which ranks 0.33 J/m² behind: contact potential −0.41 eV and work of separation 3.71 J/m², with a bare work function of 4.36 eV for FeAl₃Si₂ and Si–Ni nearest across (its joined cell's furthest atom, of Al, moved 0.70 Å)", "in the same DFT with ScNi₂ ending in Sc, Ni at 0.5 Å, Sc at 1.0 Å, Ni₃ at 2.5 Å and FeAl₃Si₂ ending in Al₂Si₂, Fe₄Al₄ at 1.0 Å, Al₂Si₂ at 1.8 Å, which ranks 0.67 J/m² behind: contact potential +0.59 eV and work of separation 3.33 J/m², with a bare work function of 3.77 eV for ScNi₂, a bare work function of 4.36 eV for FeAl₃Si₂ and Si–Ni nearest across (its joined cell's furthest atom, of Si, moved 1.74 Å; less sure, for a rearranged joined cell)"], "bonding": "shortest distance across 2.21 Å (Si–Ni, the film's atom first); contacts within 1.17 times their covalent radii and 0.7 Å of both atoms' shortest: Si–Ni 19.8 per nm² at 2.21–2.57 Å, Al–Ni 27.2 per nm² at 2.44–2.83 Å, Al–Sc 4.9 per nm² at 2.74–2.76 Å", "structure": {"cell_A": [[0.0, 8.374, 0.0], [-9.67, 0.0, 0.0], [0.0, 0.0, 38.4]], "symbols": "Sc Ni Sc Ni Ni Ni Sc Ni Sc Ni Ni Ni Sc Ni Sc Ni Ni Ni Sc Ni Sc Ni Ni Ni Sc Ni Sc Ni Ni Ni Sc Ni Sc Ni Ni Ni Sc Ni Sc Ni Ni Ni Sc Ni Sc Ni Ni Ni Sc Ni Sc Ni Ni Ni Sc Ni Sc Ni Ni Ni Sc Ni Sc Ni Ni Ni Sc Ni Sc Ni Ni Ni Al Al Si Si Fe Fe Al Al Al Al Fe Fe Si Si Al Al Si Si Al Al Al Al Si Si Al Al Si Si Fe Fe Al Al Al Al Fe Fe Si Si Al Al Si Si Al Al Al Al Si Si Al Al Si Si Fe Fe Al Al Al Al Fe Fe Si Si Al Al Si Si Al Al Al Al Si Si", "substrate_atoms": 72, "positions_from_the_learned_potential_A": [[-4.83, 8.37, 7.65], [-4.83, 2.79, 8.14], [-2.41, 1.39, 8.72], [-6.05, 3.49, 10.09], [-3.62, 3.49, 10.09], [-4.83, 1.39, 10.09], [-2.42, 1.4, 11.63], [-4.84, 0.0, 12.07], [-4.84, 2.79, 12.57], [-1.22, 0.7, 14.05], [-3.63, 0.69, 14.04], [-2.41, 2.79, 14.02], [-4.82, 2.72, 15.5], [-2.44, 1.46, 16.0], [-4.84, 8.3, 16.47], [-3.62, 1.93, 18.21], [-6.03, 1.89, 18.03], [-4.8, 3.97, 17.87], [-7.25, 4.18, 7.65], [-7.25, 6.98, 8.14], [-4.83, 5.58, 8.72], [-8.47, 7.68, 10.09], [-6.04, 7.68, 10.09], [-7.25, 5.58, 10.09], [-4.84, 5.58, 11.63], [-7.25, 4.19, 12.07], [-7.25, 6.98, 12.57], [-3.62, 4.88, 14.03], [-6.03, 4.87, 14.05], [-4.83, 6.97, 14.04], [-7.27, 6.9, 15.51], [-4.8, 5.55, 16.01], [-7.25, 4.11, 16.48], [-6.06, 6.08, 18.03], [-8.46, 6.12, 18.2], [-7.28, 8.15, 17.87], [-9.67, 8.37, 7.65], [-9.67, 2.79, 8.14], [-7.25, 1.39, 8.72], [-1.21, 3.49, 10.09], [-8.46, 3.49, 10.09], [-9.67, 1.39, 10.09], [-7.25, 1.4, 11.63], [-0.0, 0.0, 12.07], [-9.67, 2.79, 12.57], [-6.05, 0.68, 14.05], [-8.47, 0.69, 14.03], [-7.25, 2.78, 14.04], [-0.01, 2.75, 15.56], [-7.29, 1.36, 16.01], [-9.66, 8.33, 16.49], [-8.47, 2.0, 18.17], [-1.29, 2.09, 18.1], [-9.67, 4.14, 17.82], [-2.42, 4.18, 7.65], [-2.41, 6.98, 8.14], [-9.67, 5.58, 8.72], [-3.63, 7.68, 10.09], [-1.21, 7.68, 10.09], [-2.42, 5.58, 10.09], [-0.0, 5.58, 11.63], [-2.42, 4.19, 12.07], [-2.42, 6.98, 12.57], [-8.46, 4.88, 14.04], [-1.2, 4.88, 14.05], [-0.0, 6.98, 14.02], [-2.4, 6.94, 15.56], [-9.65, 5.65, 16.0], [-2.42, 4.14, 16.49], [-1.12, 6.28, 18.11], [-3.61, 6.18, 18.17], [-2.41, 8.33, 17.82], [-0.29, 2.11, 30.75], [-2.12, 6.3, 30.74], [-6.84, 2.1, 30.35], [-5.24, 6.28, 30.35], [-1.21, 4.23, 29.86], [-1.19, 0.04, 29.86], [-8.48, 4.22, 30.09], [-3.61, 0.03, 30.09], [-8.45, 8.36, 30.13], [-3.63, 4.17, 30.13], [-6.04, 4.17, 29.76], [-6.03, 8.36, 29.76], [-0.21, 6.32, 29.22], [-2.19, 2.13, 29.22], [-7.25, 6.27, 28.92], [-4.83, 2.08, 28.92], [-0.3, 3.53, 27.85], [-2.12, 7.72, 27.84], [-0.07, 0.94, 27.87], [-2.34, 5.13, 27.86], [-7.16, 3.25, 27.8], [-4.92, 7.44, 27.8], [-6.94, 0.68, 27.77], [-5.14, 4.87, 27.76], [-0.16, 6.3, 26.67], [-2.25, 2.12, 26.67], [-6.91, 6.25, 26.39], [-5.16, 2.06, 26.4], [-1.2, 0.05, 25.74], [-1.2, 4.24, 25.74], [-8.46, 0.0, 25.69], [-3.62, 4.18, 25.7], [-8.46, 4.18, 25.7], [-3.63, 8.37, 25.69], [-6.04, 8.32, 25.65], [-6.04, 4.13, 25.65], [-0.29, 2.13, 24.99], [-2.12, 6.32, 24.99], [-7.1, 2.07, 24.74], [-4.97, 6.24, 24.73], [-0.36, 7.64, 23.64], [-2.04, 3.45, 23.64], [-0.11, 5.13, 23.62], [-2.29, 0.94, 23.62], [-7.11, 7.43, 23.6], [-4.96, 3.25, 23.6], [-6.92, 4.9, 23.6], [-5.16, 0.73, 23.6], [-0.18, 2.07, 22.37], [-2.23, 6.25, 22.37], [-6.9, 2.1, 22.17], [-5.18, 6.28, 22.17], [-1.08, 4.14, 21.49], [-1.32, 8.33, 21.49], [-8.33, 4.25, 21.6], [-3.75, 0.07, 21.6], [-8.6, 8.19, 21.61], [-3.48, 3.99, 21.61], [-5.95, 4.2, 21.47], [-6.13, 0.01, 21.47], [-0.19, 6.03, 20.31], [-2.22, 1.83, 20.31], [-7.1, 6.46, 20.21], [-4.98, 2.28, 20.21], [-0.04, 3.05, 19.76], [-2.37, 7.24, 19.76], [-0.18, 0.19, 19.24], [-2.23, 4.38, 19.24], [-7.09, 3.87, 19.2], [-4.99, 8.06, 19.2], [-7.24, 0.97, 19.75], [-4.84, 5.15, 19.75]], "relaxed_positions_A": [[-4.83, 8.37, 7.65], [-4.83, 2.79, 8.14], [-2.41, 1.39, 8.72], [-6.05, 3.49, 10.09], [-3.62, 3.49, 10.09], [-4.83, 1.39, 10.09], [-2.42, 1.4, 11.63], [-4.84, 0.0, 12.07], [-4.84, 2.79, 12.57], [-1.22, 0.68, 14.05], [-3.63, 0.67, 14.05], [-2.41, 2.78, 14.02], [-4.82, 2.7, 15.53], [-2.42, 1.43, 15.99], [-4.84, 8.3, 16.51], [-3.62, 1.97, 18.2], [-6.03, 1.93, 18.02], [-4.8, 4.0, 17.88], [-7.25, 4.18, 7.65], [-7.25, 6.98, 8.14], [-4.83, 5.58, 8.72], [-8.47, 7.68, 10.09], [-6.04, 7.68, 10.09], [-7.25, 5.58, 10.09], [-4.84, 5.58, 11.63], [-7.25, 4.19, 12.07], [-7.25, 6.98, 12.57], [-3.61, 4.86, 14.04], [-6.03, 4.85, 14.06], [-4.83, 6.95, 14.04], [-7.27, 6.88, 15.53], [-4.81, 5.55, 16.01], [-7.24, 4.11, 16.51], [-6.05, 6.12, 18.03], [-8.46, 6.15, 18.2], [-7.29, 8.18, 17.88], [-9.67, 8.37, 7.65], [-9.67, 2.79, 8.14], [-7.25, 1.39, 8.72], [-1.21, 3.49, 10.09], [-8.46, 3.49, 10.09], [-9.67, 1.39, 10.09], [-7.25, 1.4, 11.63], [-0.0, 0.0, 12.07], [-9.67, 2.79, 12.57], [-6.06, 0.66, 14.06], [-8.48, 0.68, 14.04], [-7.26, 2.76, 14.04], [-0.01, 2.74, 15.56], [-7.28, 1.36, 16.01], [-9.67, 8.33, 16.53], [-8.47, 2.0, 18.17], [-1.28, 2.08, 18.1], [-9.66, 4.15, 17.84], [-2.42, 4.18, 7.65], [-2.41, 6.98, 8.14], [-9.67, 5.58, 8.72], [-3.63, 7.68, 10.09], [-1.21, 7.68, 10.09], [-2.42, 5.58, 10.09], [-0.0, 5.58, 11.63], [-2.42, 4.19, 12.07], [-2.42, 6.98, 12.57], [-8.46, 4.86, 14.05], [-1.2, 4.87, 14.05], [-0.01, 6.97, 14.02], [-2.41, 6.92, 15.56], [-9.67, 5.62, 15.99], [-2.41, 4.14, 16.53], [-1.13, 6.27, 18.1], [-3.61, 6.19, 18.17], [-2.42, 8.34, 17.84], [-0.29, 2.12, 30.82], [-2.12, 6.3, 30.82], [-6.84, 2.1, 30.43], [-5.24, 6.29, 30.43], [-1.22, 4.23, 29.94], [-1.19, 0.04, 29.94], [-8.48, 4.22, 30.17], [-3.61, 0.03, 30.17], [-8.45, 8.37, 30.21], [-3.63, 4.18, 30.21], [-6.04, 4.17, 29.83], [-6.03, 8.36, 29.83], [-0.21, 6.33, 29.3], [-2.19, 2.14, 29.3], [-7.25, 6.27, 29.0], [-4.83, 2.08, 29.0], [-0.3, 3.53, 27.93], [-2.12, 7.72, 27.92], [-0.07, 0.94, 27.95], [-2.34, 5.13, 27.94], [-7.16, 3.25, 27.88], [-4.92, 7.44, 27.88], [-6.95, 0.68, 27.85], [-5.14, 4.87, 27.84], [-0.16, 6.31, 26.75], [-2.25, 2.12, 26.75], [-6.91, 6.25, 26.47], [-5.17, 2.06, 26.48], [-1.2, 0.05, 25.82], [-1.2, 4.24, 25.82], [-8.46, 0.0, 25.77], [-3.62, 4.18, 25.78], [-8.46, 4.18, 25.78], [-3.63, 8.37, 25.77], [-6.05, 8.32, 25.73], [-6.04, 4.13, 25.73], [-0.29, 2.13, 25.07], [-2.12, 6.32, 25.07], [-7.1, 2.07, 24.82], [-4.97, 6.25, 24.81], [-0.37, 7.63, 23.69], [-2.04, 3.44, 23.69], [-0.11, 5.12, 23.69], [-2.3, 0.93, 23.69], [-7.12, 7.45, 23.65], [-4.96, 3.26, 23.65], [-6.91, 4.92, 23.63], [-5.18, 0.73, 23.63], [-0.2, 2.07, 22.4], [-2.21, 6.26, 22.4], [-6.9, 2.11, 22.2], [-5.19, 6.3, 22.2], [-1.1, 4.16, 21.53], [-1.31, 8.34, 21.53], [-8.35, 4.27, 21.63], [-3.74, 0.08, 21.63], [-8.59, 8.22, 21.65], [-3.49, 4.03, 21.65], [-5.96, 4.21, 21.5], [-6.12, 0.02, 21.51], [-0.21, 6.05, 20.34], [-2.2, 1.86, 20.34], [-7.11, 6.5, 20.2], [-4.97, 2.32, 20.2], [-0.05, 3.06, 19.76], [-2.37, 7.25, 19.76], [-0.17, 0.2, 19.27], [-2.24, 4.38, 19.27], [-7.11, 3.9, 19.24], [-4.98, 8.09, 19.24], [-7.22, 1.01, 19.76], [-4.86, 5.19, 19.76]], "largest_force_eV_per_A": 0.012}, "run_times": ["structure search with the learned potential PET-MAD and D3 (144 atoms): 632 s on 16 vCPUs (AMD EPYC).", "r²SCAN+rVV10 relaxation of a slab in our DFT code, 7 runs (72 to 144 atoms): 61 to 326 s each on 16 vCPUs (AMD EPYC, Intel Xeon).", "r²SCAN+rVV10 single point of a slab in our DFT code, 7 runs (72 to 144 atoms): 69 to 751 s each on 16 vCPUs (AMD EPYC, Intel Xeon)."]}